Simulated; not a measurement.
{"series": "Ions by the loss of O from SeO2Fₙ, in the gas", "what_changes": "the number of F ligands, n", "about": "These values are gathered from the members' own records, and the series may have further members that aren't given here. A pair of members is compared in the methods that have both. The methods disagree on it if two put it in opposite orders, each by more than any stated margin, and it's otherwise too close to tell if one is within that margin. Signs are counted likewise. A percentage is null where the mean size is within the margin. Agreement between methods doesn't show that they're right.", "quantities": [{"quantity": "the threshold at 0 K of dissociative attachment, with the electron on what is lost, in eV", "methods_and_checks": ["A threshold is the least energy that an electron has to bring for the parts at rest, with no barrier or resonance calculated, and a negative one means that the step gives out energy. Single points in PySCF, in a triple-zeta basis with diffuse functions (quadruple zeta for CCSD(T)), on ωB97X-D3(BJ) structures, with a shared spin–orbit shift and, unless the value is vertical, zero-point energy. A member may never have been made. Each ion has the lowest form that any start reached. Other isomers weren't searched for, and may lie lower. Thresholds of attachment aren't checked against measurements."], "members": [{"member": "e⁻ + SeO2 → SeO + O⁻", "ωB97M-V": 2.5, "PBE0-D3(BJ)": 2.53, "r²SCAN-D4": 2.61, "B2GP-PLYP-D3(BJ)": 2.71, "CCSD(T)": 2.83}, {"member": "e⁻ + SeO2F → SeOF + O⁻", "ωB97M-V": 0.89, "PBE0-D3(BJ)": 1.1, "r²SCAN-D4": 1.23, "B2GP-PLYP-D3(BJ)": 1.01, "CCSD(T)": 1.1}, {"member": "e⁻ + SeO2F2 → SeOF2 + O⁻", "ωB97M-V": 0.56, "PBE0-D3(BJ)": 0.73, "r²SCAN-D4": 0.76, "B2GP-PLYP-D3(BJ)": 0.67, "CCSD(T)": 0.84}], "agreement": {"margin": 0.05, "all methods": {"on_each_member's_sign": {"agree": 3, "disagree": 0}, "on_each_pair's_order": {"agree": 3, "disagree": 0}}, "PBE0-D3(BJ) against ωB97M-V": {"on_each_member's_sign": {"agree": 3, "disagree": 0}, "on_each_pair's_order": {"agree": 3, "disagree": 0}, "mean_difference": 0.137, "mean_absolute_difference_as_percent_of_the_mean_size": 10.4, "mean_absolute_difference_in_changes_between_members_as_percent_of_their_mean_size": 9.3}, "r²SCAN-D4 against ωB97M-V": {"on_each_member's_sign": {"agree": 3, "disagree": 0}, "on_each_pair's_order": {"agree": 3, "disagree": 0}, "mean_difference": 0.217, "mean_absolute_difference_as_percent_of_the_mean_size": 16.5, "mean_absolute_difference_in_changes_between_members_as_percent_of_their_mean_size": 11.9}, "B2GP-PLYP-D3(BJ) against ωB97M-V": {"on_each_member's_sign": {"agree": 3, "disagree": 0}, "on_each_pair's_order": {"agree": 3, "disagree": 0}, "mean_difference": 0.147, "mean_absolute_difference_as_percent_of_the_mean_size": 11.1, "mean_absolute_difference_in_changes_between_members_as_percent_of_their_mean_size": 5.2}, "CCSD(T) against ωB97M-V": {"on_each_member's_sign": {"agree": 3, "disagree": 0}, "on_each_pair's_order": {"agree": 3, "disagree": 0}, "mean_difference": 0.273, "mean_absolute_difference_as_percent_of_the_mean_size": 20.8, "mean_absolute_difference_in_changes_between_members_as_percent_of_their_mean_size": 6.2}}}, {"quantity": "the threshold at 0 K of dissociative ionisation, in eV", "methods_and_checks": ["A threshold is the least energy that an electron has to bring for the parts at rest, with no barrier or resonance calculated, and a negative one means that the step gives out energy. Single points in PySCF, in a triple-zeta basis with diffuse functions (quadruple zeta for CCSD(T)), on ωB97X-D3(BJ) structures, with a shared spin–orbit shift and, unless the value is vertical, zero-point energy. A member may never have been made. Each ion has the lowest form that any start reached. Other isomers weren't searched for, and may lie lower. The check that follows covers only the members that are marked as within it. On 16 measured thresholds of dissociative ionisation (of halomethanes, three hydrides and three carbonyls), ωB97M-V is off by a mean of 0.25 eV (2.1%), which passes the limit of 3% that was set beforehand, as do its trends."], "members": [{"member": "e⁻ + SeO2 → SeO⁺ + O + 2 e⁻", "ωB97M-V": 13.96, "PBE0-D3(BJ)": 14.04, "r²SCAN-D4": 14.28, "B2GP-PLYP-D3(BJ)": 13.96, "CCSD(T)": 14.08}, {"member": "e⁻ + SeO2F → SeOF⁺ + O + 2 e⁻", "ωB97M-V": 12.24, "PBE0-D3(BJ)": 12.46, "r²SCAN-D4": 12.67, "B2GP-PLYP-D3(BJ)": 12.17, "CCSD(T)": 12.23}, {"member": "e⁻ + SeO2F2 → SeOF2⁺ + O + 2 e⁻", "note": "ωB97M-V is 0.37 eV from CCSD(T) for this value, so the main value is unsure.", "ωB97M-V": 13.82, "PBE0-D3(BJ)": 13.84, "r²SCAN-D4": 14.01, "B2GP-PLYP-D3(BJ)": 14.01, "CCSD(T)": 14.19}], "agreement": {"margin": 0.05, "all methods": {"on_each_member's_sign": {"agree": 3, "disagree": 0}, "on_each_pair's_order": {"agree": 2, "disagree": 1}}, "PBE0-D3(BJ) against ωB97M-V": {"on_each_member's_sign": {"agree": 3, "disagree": 0}, "on_each_pair's_order": {"agree": 3, "disagree": 0}, "mean_difference": 0.107, "mean_absolute_difference_as_percent_of_the_mean_size": 0.8, "mean_absolute_difference_in_changes_between_members_as_percent_of_their_mean_size": 11.6}, "r²SCAN-D4 against ωB97M-V": {"on_each_member's_sign": {"agree": 3, "disagree": 0}, "on_each_pair's_order": {"agree": 3, "disagree": 0}, "mean_difference": 0.313, "mean_absolute_difference_as_percent_of_the_mean_size": 2.3, "mean_absolute_difference_in_changes_between_members_as_percent_of_their_mean_size": 14.0}, "B2GP-PLYP-D3(BJ) against ωB97M-V": {"on_each_member's_sign": {"agree": 3, "disagree": 0}, "on_each_pair's_order": {"agree": 2, "disagree": 0, "too_close_to_tell": 1}, "mean_difference": 0.04, "mean_absolute_difference_as_percent_of_the_mean_size": 0.6, "mean_absolute_difference_in_changes_between_members_as_percent_of_their_mean_size": 15.1}, "CCSD(T) against ωB97M-V": {"on_each_member's_sign": {"agree": 3, "disagree": 0}, "on_each_pair's_order": {"agree": 2, "disagree": 1}, "mean_difference": 0.16, "mean_absolute_difference_as_percent_of_the_mean_size": 1.2, "mean_absolute_difference_in_changes_between_members_as_percent_of_their_mean_size": 22.1}}}, {"quantity": "the threshold at 0 K of dissociative attachment, with the electron on what remains, in eV", "methods_and_checks": ["A threshold is the least energy that an electron has to bring for the parts at rest, with no barrier or resonance calculated, and a negative one means that the step gives out energy. Single points in PySCF, in a triple-zeta basis with diffuse functions (quadruple zeta for CCSD(T)), on ωB97X-D3(BJ) structures, with a shared spin–orbit shift and, unless the value is vertical, zero-point energy. A member may never have been made. Each ion has the lowest form that any start reached. Other isomers weren't searched for, and may lie lower. Thresholds of attachment aren't checked against measurements."], "members": [{"member": "e⁻ + SeO2 → SeO⁻ + O", "ωB97M-V": 2.53, "PBE0-D3(BJ)": 2.5, "r²SCAN-D4": 2.77, "B2GP-PLYP-D3(BJ)": 2.77, "CCSD(T)": 2.8}, {"member": "e⁻ + SeO2F → SeOF⁻ + O", "ωB97M-V": 0.6, "PBE0-D3(BJ)": 0.81, "r²SCAN-D4": 1.13, "B2GP-PLYP-D3(BJ)": 0.65, "CCSD(T)": 0.71}, {"member": "e⁻ + SeO2F2 → SeOF2⁻ + O", "note": "ωB97M-V is 0.36 eV from CCSD(T) for this value, so the main value is unsure.", "ωB97M-V": 0.03, "PBE0-D3(BJ)": 0.06, "r²SCAN-D4": 0.22, "B2GP-PLYP-D3(BJ)": 0.05, "CCSD(T)": 0.39}], "agreement": {"margin": 0.05, "all methods": {"on_each_member's_sign": {"agree": 2, "disagree": 0, "too_close_to_tell": 1}, "on_each_pair's_order": {"agree": 3, "disagree": 0}}, "PBE0-D3(BJ) against ωB97M-V": {"on_each_member's_sign": {"agree": 2, "disagree": 0, "too_close_to_tell": 1}, "on_each_pair's_order": {"agree": 3, "disagree": 0}, "mean_difference": 0.07, "mean_absolute_difference_as_percent_of_the_mean_size": 8.5, "mean_absolute_difference_in_changes_between_members_as_percent_of_their_mean_size": 9.6}, "r²SCAN-D4 against ωB97M-V": {"on_each_member's_sign": {"agree": 2, "disagree": 0, "too_close_to_tell": 1}, "on_each_pair's_order": {"agree": 3, "disagree": 0}, "mean_difference": 0.32, "mean_absolute_difference_as_percent_of_the_mean_size": 30.4, "mean_absolute_difference_in_changes_between_members_as_percent_of_their_mean_size": 13.6}, "B2GP-PLYP-D3(BJ) against ωB97M-V": {"on_each_member's_sign": {"agree": 2, "disagree": 0, "too_close_to_tell": 1}, "on_each_pair's_order": {"agree": 3, "disagree": 0}, "mean_difference": 0.103, "mean_absolute_difference_as_percent_of_the_mean_size": 9.8, "mean_absolute_difference_in_changes_between_members_as_percent_of_their_mean_size": 8.8}, "CCSD(T) against ωB97M-V": {"on_each_member's_sign": {"agree": 2, "disagree": 0, "too_close_to_tell": 1}, "on_each_pair's_order": {"agree": 3, "disagree": 0}, "mean_difference": 0.247, "mean_absolute_difference_as_percent_of_the_mean_size": 23.4, "mean_absolute_difference_in_changes_between_members_as_percent_of_their_mean_size": 10.0}}}]}